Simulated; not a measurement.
{"formula": "Cu2Ga2Se3S", "space_group": "C2", "property": "second-order optical susceptibility", "method": {"name": "r²SCAN perturbation theory to third order, for the electrons at low frequency with the ions held", "program": "The DFT code, with our own scripts for the figures over directions", "known_error": "In our tests on CdTe, ZnGeP₂, GaAs and ZnO, whose gaps in r²SCAN are under 1.5 eV, the largest entries were 1.2, 1.2, 1.35 and 3.2 times those measured with infrared light (ZnO's by Zu et al., arXiv:2304.14532), and a smaller entry was far rougher."}, "notes": ["The response has local fields but no excitons, and keeps r²SCAN's own gap, which is about 0.7 eV on its k-mesh, though a mesh can miss the band edges.", "d is half of χ⁽²⁾, in Voigt's notation with x along a, y along b and z normal to both. Symmetry, and Kleinman's at low frequency, gives the entries that aren't listed, and all change sign in the inverted crystal.", "A powder's d is Kurtz and Perry's root mean square over orientations, which ignores phase matching. The largest d is a size, without its sign.", "Copper's filled 3d levels lie too high in r²SCAN, which often makes the gap far too narrow, so the electrons' response may be several times too large.", "The remaining notes are on the crystal's structure and ground state.", "r²SCAN puts Cu's and Ag's filled d levels too high, so such a compound's gap is typically 0.6 to 1.1 eV too narrow, and can close."], "values": {"powder_d_pm_per_V": 42.4, "largest_d_with_pump_and_harmonic_polarised_alike_pm_per_V": 65.3, "light_polarised_for_that_d": "at θ = 41° from z and φ = 63° from x", "d_pm_per_V": {"d23": 41.9, "d14": 33.8, "d16": -30.1, "d22": 7.25}, "refractive_indices_for_light_polarised": {"at θ = 69° from z and φ = 180° from x": 2.971, "along b": 2.978, "at θ = 21° from z and φ = 0° from x": 3.007}, "miller_ratio_pm_per_V": 0.086}, "structure": {"cell": {"a": 12.236, "b": 5.542, "c": 5.526, "beta": 116.53}, "sites": [["Cu", "4c", 0.1177, 0, 0.8518], ["Ga", "4c", 0.1232, 0.4804, 0.3787], ["Se", "2a", 0, 0.7396, 0], ["Se", "4c", 0.2502, 0.735, 0.7568], ["S", "2b", 0, 0.2409, 0.5]], "relaxed_in": "r²SCAN", "starting_structure": "a calculated one from the Open Quantum Materials Database"}, "ground_state": {"method": "r²SCAN", "program": "dft", "energy_above_hull_meV_per_atom": 4, "magnetic_order": "none"}, "notes_on_the_results": {"notes": ["Miller's ratio is the powder's d over the cube of the mean linear susceptibility. The run bounds its own numerical error at 0.05 pm/V in an entry of d."]}, "run_times": {"this_property": ["r²SCAN DFPT Raman tensors and χ⁽²⁾ with their ground state (8 atoms, 4×4×4 k-mesh, 8×8×8 k-mesh for the density and further k-points of its own for the field's response): 16 min on 16 vCPUs (AMD EPYC)."]}}